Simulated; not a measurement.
{"reaction": "Sn(dmamp)2 + H2O → Sn(OH)(dmamp) + Hdmamp", "what": "Exchange of dmamp in bis(1-dimethylamino-2-methyl-2-propoxo)tin with H2O, in the gas", "ligands": {"dmamp": "1-dimethylamino-2-methyl-2-propoxo", "OH": "hydroxo"}, "about": "Each species is calculated as one uncharged molecule in vacuum, in its lowest form found, whatever its form in a real solid, liquid or vapour. Molecules are chosen to fill series, and some have never been made.", "series": ["Exchange of dmamp in M(dmamp)2 with H2O, in the gas", "Exchange of X in SnX2 with H2O, in the gas", "Exchange of dmamp in Sn(dmamp)2 with a co-reactant, in the gas"], "method": {"program": "The DFT code, in Gaussian basis sets, with all electrons and scalar relativity (X2C).", "structures": "Shapes, conformers and spins were searched with the learned potential OrbMol-v2. The lowest few of each spin were then relaxed in PBE0-D3(BJ), which also gave the harmonic vibrations. That used x2c-TZVPPall on C and H, and the energies' basis on other atoms.", "energies": "Single points on those structures, each with a search for lower electronic states, in x2c-TZVPPall (quadruple zeta from K on) with added diffuse functions, and with no counterpoise correction. Open shells are unrestricted, and so is a singlet where that lowers it. Each species has the spin that is lowest in ωB97M-V, which is the main method. ωB97M(2) is a double hybrid.", "thermal_terms": "An ideal gas at 1 bar, of rigid rotors with PBE0-D3(BJ)'s unscaled harmonic vibrations. The entropy of modes under about 100 cm⁻¹ is damped by Grimme's formula. Only one conformer counts, so entropies and free energies of floppy molecules are rough. All the methods share these terms, and the spin–orbit shift.", "charges_and_bond_orders": "Intrinsic charges and spin populations come from the DFT code's own form of intrinsic atomic orbitals, and bond orders are Wiberg–Mayer indices in similar orbitals.", "spin_orbit_coupling": "Its shift is that of self-consistent two-component PBE0, in a triple-zeta basis with spin–orbit core potentials on heavy atoms. A light degenerate radical has its first-order lowering instead, and a free F, Cl or Br atom has its hydride's shift plus that lowering (an atom's from the DFT code's built-in PBE atom)."}, "check_against_measurements": "This reaction counts as unchecked, as the check had too few cases like it. On 30 measured exchange enthalpies (nearly all the mean, per ligand, of replacing all of a centre's halides, methyls or hydrides with HF or water), ωB97M-V is off by a mean of 5 kJ/mol (11%), and passes the marks that were set beforehand.", "check_of_the_search": "Of 139 random reactions that were searched again, with 2.5 times the effort and other random starts, 0 of 263 species and 2 of 32 saddles came out over 4 kJ/mol lower. The largest fall in a barrier was 41 kJ/mol (13%). The reaction enthalpies moved by a mean of 0.1 kJ/mol (0.04%). That leaves out 1 whose repeat hadn't ended.", "products_less_reactants": {"enthalpy_at_298_K_kJ_per_mol": {"ωB97M-V": 37.1, "PBE0-D3(BJ)": 33.0, "r²SCAN-D4": 33.0, "ωB97M(2)": 37.4}, "agreement": "The 4 values agree on its sign. They span 4 kJ/mol, or 12% of ωB97M-V's.", "its_parts_kJ_per_mol": {"ωB97M-V electronic energy": 35.9, "spin–orbit shift": 0.0, "PBE0-D3(BJ) zero-point energy": 5.6, "heating to 298 K": -4.3}, "PBE0-D3(BJ)_entropy_at_298_K_J_per_mol_K": 57, "ωB97M-V_Gibbs_energy_at_1_bar_kJ_per_mol": {"298 K": 20, "500 K": 7, "700 K": -6}, "D3(BJ)_dispersion's_part_of_PBE0's_value_kJ_per_mol": 22.2}, "barrier": {"path": "One step, in the reactant's spin, in which one molecule of the co-reactant binds to the centre, and passes a hydrogen to the leaving ligand's donor atom. No other mechanism was searched, and one may be faster. Any complex of the two reactants isn't calculated here. Where a Lewis acid meets a base such as NH3 or H2O, the barrier from their complex can be higher by 100 kJ/mol or more.", "search": "It's the lowest found in 24 tries with the learned potential OrbMol-v2, refined in PBE0-D3(BJ). It was followed downhill to both sides in PBE0-D3(BJ) too.", "check_against_measurements": "This kind of step is unchecked, as the check had no such case. A check on 9 measured activation energies (of β-hydride elimination from alkyls of B, Al and Ga, and of the decay of SiH4, Si2H6 and GeH4) missed its marks, as only 5 gave a saddle in PBE0. With ωB97M-V added for such saddles, 9 of the same cases give one, and ωB97M-V is off by a mean of 10 kJ/mol (6.3%), and most on Si2H6, whose saddle lies under its products. Its changes between like molecules are 83% off, and too few are clear for a verdict.", "notes": ["In enthalpy the saddle lies below the separate products, so parting those takes more than this barrier."], "from_the_separate_reactants_to_the_saddle_without_tunnelling": {"enthalpy_at_298_K_kJ_per_mol": {"ωB97M-V": 36.5, "PBE0-D3(BJ)": 31.6, "r²SCAN-D4": 24.9, "ωB97M(2)": 39.2}, "agreement": "The 4 values agree on its sign. They span 14 kJ/mol, or 39% of ωB97M-V's.", "its_parts_kJ_per_mol": {"ωB97M-V electronic energy": 38.7, "spin–orbit shift": 0.2, "PBE0-D3(BJ) zero-point energy": 3.1, "heating to 298 K": -5.5}, "PBE0-D3(BJ)_entropy_at_298_K_J_per_mol_K": -161, "ωB97M-V_Gibbs_energy_at_1_bar_kJ_per_mol": {"298 K": 84, "500 K": 117, "700 K": 149}, "D3(BJ)_dispersion's_part_of_PBE0's_value_kJ_per_mol": -11.7}, "saddle_in_PBE0-D3(BJ)": {"imaginary_wavenumber_cm⁻¹": 217, "breaking": [{"bond": "O–H", "length_Å": 1.341, "order": 0.31}, {"bond": "Sn–O", "length_Å": 2.414, "order": 0.26}], "forming": [{"bond": "O–H", "length_Å": 1.084, "order": 0.53}, {"bond": "Sn–O", "length_Å": 2.403, "order": 0.34}], "moving_hydrogen's_intrinsic_charge_e": 0.35, "centre's_intrinsic_charge_e": 0.82, "atoms_Å": "Sn 0.000 0.000 0.000; O -0.902 -0.582 2.162; C -0.361 -1.701 2.834; C -1.438 -2.316 3.720; C 0.797 -1.220 3.692; C 0.025 -2.765 1.794; N 0.782 -2.272 0.640; C 0.474 -3.082 -0.537; C 2.223 -2.261 0.865; H -2.305 -2.607 3.124; H -1.759 -1.587 4.465; H -1.063 -3.199 4.243; H 0.409 -0.593 4.498; H 1.481 -0.614 3.102; H 1.330 -2.060 4.142; H 0.566 -3.590 2.277; H -0.910 -3.166 1.401; H -0.593 -3.013 -0.749; H 0.755 -4.131 -0.381; H 1.028 -2.699 -1.396; H 2.591 -3.278 1.058; H 2.723 -1.868 -0.021; H 2.475 -1.611 1.696; O 1.572 0.686 1.199; C 1.636 2.039 1.511; C 2.502 2.222 2.758; C 2.292 2.818 0.365; C 0.229 2.552 1.885; N -0.833 2.214 0.935; C -0.934 3.154 -0.173; C -2.124 2.141 1.610; H 3.496 1.817 2.563; H 2.607 3.276 3.032; H 2.073 1.683 3.604; H 3.341 2.525 0.302; H 2.245 3.900 0.513; H 1.840 2.571 -0.595; H 0.242 3.636 2.069; H -0.032 2.055 2.821; H -0.003 3.203 -0.730; H -1.178 4.163 0.188; H -1.722 2.828 -0.853; H -2.891 1.833 0.897; H -2.076 1.406 2.409; H -2.409 3.119 2.023; O -2.107 -1.135 0.224; H -1.679 -0.884 1.470; H -2.891 -0.706 -0.117"}}, "rates": {"method": "Transition-state theory for this one path, with no tunnelling or recrossing, for a free precursor molecule in 100 Pa of the co-reactant. It's capped where the step or its reverse would outrun the collisions of hard spheres 5 Å across. Where the two bind by over about 90 kJ/mol, most of the precursor can be held as their complex, and reacts more slowly than this. It's the forward rate alone, in the high-pressure limit, so a small molecule at a reactor's pressure can be far slower, and a surface far faster. The rates aren't checked against measurements, and an error of 10 kJ/mol changes one 8-fold at 300 °C. The methods share their entropies, whose error can be tenfold too, and isn't in the spread.", "200 °C": {"log10_of_the_rate_per_s": {"ωB97M-V": -2.5, "PBE0-D3(BJ)": -1.9, "r²SCAN-D4": -1.2, "ωB97M(2)": -2.8}, "spread_across_methods_in_powers_of_ten": 1.6, "in_ωB97M-V": {"set_by": "the saddle", "ΔH_kJ_per_mol": 36, "log10_of_the_prefactor_of_exp(−ΔH/RT)_per_s": 1.5}}, "300 °C": {"log10_of_the_rate_per_s": {"ωB97M-V": -1.7, "PBE0-D3(BJ)": -1.2, "r²SCAN-D4": -0.6, "ωB97M(2)": -1.9}, "spread_across_methods_in_powers_of_ten": 1.3, "in_ωB97M-V": {"set_by": "the saddle", "ΔH_kJ_per_mol": 36, "log10_of_the_prefactor_of_exp(−ΔH/RT)_per_s": 1.6}}, "400 °C": {"log10_of_the_rate_per_s": {"ωB97M-V": -1.1, "PBE0-D3(BJ)": -0.7, "r²SCAN-D4": -0.2, "ωB97M(2)": -1.3}, "spread_across_methods_in_powers_of_ten": 1.1, "in_ωB97M-V": {"set_by": "the saddle", "ΔH_kJ_per_mol": 37, "log10_of_the_prefactor_of_exp(−ΔH/RT)_per_s": 1.8}}}, "species": [{"species": "Sn(dmamp)2", "name": "bis(1-dimethylamino-2-methyl-2-propoxo)tin", "formula": "C12H28N2O2Sn", "spin": "singlet", "spins_tried": ["singlet", "triplet"], "starts_relaxed": {"by the learned potential": 38, "by DFT, until clearly higher": 5}, "in_PBE0-D3(BJ)": {"bonds_to_the_centre": [{"ligand": "dmamp", "count": 1, "binds": "by 2 of its 2 possible donor atoms", "distances_Å": {"Sn–O": 2.06, "Sn–N": 2.575}, "sum_of_those_bonds'_orders": 0.89, "ligand's_intrinsic_charge_e": -0.4}, {"ligand": "dmamp", "count": 1, "binds": "by 2 of its 2 possible donor atoms", "distances_Å": {"Sn–O": 2.042, "Sn–N": 2.457}, "sum_of_those_bonds'_orders": 0.95, "ligand's_intrinsic_charge_e": -0.39}], "angles_degrees": {"N–Sn–N": [144], "N–Sn–O": [73, 74, 79, 86], "O–Sn–O": [97]}, "centre's_charge_e": {"intrinsic": 0.78, "Bader": 1.29}, "dipole_moment_D": 0.77, "highest_filled_level_eV": -5.56, "orbital_gap_eV": 5.34, "zero_point_energy_kJ_per_mol": 1050.7, "entropy_at_298_K_J_per_mol_K": 623, "strongest_harmonic_infrared_bands_[cm⁻¹,km/mol]": [[970, 99], [1188, 99], [2994, 105], [3003, 332], [3124, 132]], "atoms_Å": "Sn 0.000 0.000 0.000; O 0.509 1.737 0.983; C 1.840 1.974 1.315; C 2.617 2.443 0.082; C 1.883 3.082 2.365; C 2.437 0.713 1.970; N 2.210 -0.520 1.217; C 3.273 -0.811 0.267; C 2.025 -1.660 2.104; H 3.686 2.553 0.281; H 2.224 3.410 -0.234; H 2.484 1.756 -0.755; H 1.305 2.790 3.244; H 2.906 3.308 2.676; H 1.440 3.989 1.952; H 1.929 0.597 2.928; H 3.508 0.846 2.179; H 3.431 0.025 -0.408; H 3.000 -1.683 -0.328; H 4.219 -1.023 0.785; H 1.153 -1.495 2.732; H 2.916 -1.831 2.725; H 1.841 -2.556 1.509; O -0.923 -0.906 1.580; C -1.874 -0.256 2.369; C -1.256 0.133 3.712; C -3.031 -1.219 2.634; C -2.361 1.056 1.695; N -2.203 1.062 0.243; C -2.251 2.421 -0.278; C -3.164 0.211 -0.441; H -0.927 -0.762 4.241; H -0.396 0.782 3.540; H -1.971 0.664 4.347; H -2.641 -2.119 3.112; H -3.528 -1.522 1.712; H -3.778 -0.772 3.295; H -1.747 1.878 2.062; H -3.407 1.260 1.964; H -1.460 3.005 0.189; H -3.224 2.891 -0.086; H -2.083 2.402 -1.356; H -3.011 -0.827 -0.151; H -4.196 0.502 -0.204; H -3.015 0.291 -1.518"}}, {"species": "H2O", "name": "water", "formula": "H2O", "smiles": "O", "spin": "singlet"}, {"species": "Sn(OH)(dmamp)", "name": "(1-dimethylamino-2-methyl-2-propoxo)(hydroxo)tin", "formula": "C6H15NO2Sn", "spin": "singlet", "spins_tried": ["singlet", "triplet"], "starts_relaxed": {"by the learned potential": 38, "by DFT, until clearly higher": 5}, "in_PBE0-D3(BJ)": {"bonds_to_the_centre": [{"ligand": "OH", "count": 1, "distances_Å": {"Sn–O": 2.031}, "bond_order": 0.72, "relaxed_force_constant_N_per_m": 230, "ligand's_intrinsic_charge_e": -0.54}, {"ligand": "dmamp", "count": 1, "binds": "by 2 of its 2 possible donor atoms", "distances_Å": {"Sn–O": 2.015, "Sn–N": 2.385}, "sum_of_those_bonds'_orders": 1.08, "ligand's_intrinsic_charge_e": -0.32}], "angles_degrees": {"N–Sn–O": [74, 83], "O–Sn–O": [97]}, "centre's_charge_e": {"intrinsic": 0.86, "Bader": 1.28}, "dipole_moment_D": 3.69, "highest_filled_level_eV": -6.36, "orbital_gap_eV": 5.74, "zero_point_energy_kJ_per_mol": 561.1, "entropy_at_298_K_J_per_mol_K": 466, "strongest_harmonic_infrared_bands_[cm⁻¹,km/mol]": [[527, 91], [758, 82], [1189, 67], [1234, 51], [3022, 131]], "atoms_Å": "Sn 0.000 0.000 0.000; O -1.745 -1.019 0.200; H -2.093 -1.335 -0.634; O 0.821 -0.589 1.743; C 0.085 -0.514 2.933; C 1.019 -0.058 4.052; C -0.474 -1.891 3.284; C -1.122 0.453 2.765; N -0.955 1.415 1.666; C -2.245 1.977 1.279; C -0.003 2.473 1.986; H 1.426 0.936 3.865; H 0.504 -0.044 5.015; H 1.857 -0.754 4.118; H -1.079 -1.857 4.194; H 0.350 -2.588 3.443; H -1.090 -2.254 2.461; H -1.321 0.994 3.699; H -2.005 -0.134 2.513; H -2.105 2.669 0.447; H -2.900 1.166 0.962; H -2.706 2.520 2.111; H 0.057 3.172 1.151; H -0.313 3.022 2.884; H 0.982 2.042 2.151"}}, {"species": "Hdmamp", "name": "1-dimethylamino-2-methyl-2-propanol", "formula": "C6H15NO", "smiles": "CN(C)CC(C)(C)O", "spin": "singlet"}], "run_times": ["search over shapes, conformers and spins, with the learned potential OrbMol-v2, 4 runs (3 to 45 atoms): 13 to 394 s each on 4 vCPUs (AMD EPYC).", "PBE0-D3(BJ) relaxations and vibrations, in the DFT code, 2 runs (25 to 45 atoms): 463 to 1,106 s each on 16 vCPUs (AMD EPYC).", "single points in four functionals, with PBE0's charges and bond orders, in the DFT code, 2 runs (25 to 45 atoms): 128 to 402 s each on 16 vCPUs (AMD EPYC).", "PBE0-D3(BJ) relaxations and vibrations, in the DFT code (3 atoms): 7 s on 4 vCPUs (AMD EPYC).", "single points in four functionals, with PBE0's charges and bond orders, in the DFT code (3 atoms): 13 s on 4 vCPUs (AMD EPYC).", "PBE0-D3(BJ) relaxations and vibrations, in the DFT code (23 atoms): 56 s on 8 vCPUs (AMD EPYC).", "single points in four functionals, with PBE0's charges and bond orders, in the DFT code (23 atoms): 85 s on 8 vCPUs (AMD EPYC).", "PBE0 single points without and with spin–orbit coupling, in the DFT code, 2 runs (45 to 48 atoms): 37 to 43 s each on 16 vCPUs (AMD EPYC).", "PBE0 single points without and with spin–orbit coupling, in the DFT code (3 atoms): 3 s on 4 vCPUs (AMD EPYC).", "PBE0 single points without and with spin–orbit coupling, in the DFT code, 2 runs (23 to 25 atoms): 14 to 24 s each on 8 vCPUs (AMD EPYC).", "search for the saddle point, with the learned potential OrbMol-v2 (48 atoms): 1,960 s on 4 vCPUs (AMD EPYC).", "PBE0-D3(BJ) saddle search and vibrations, in the DFT code (48 atoms): 1,058 s on 32 vCPUs (AMD EPYC).", "single points in four functionals, with PBE0's charges and bond orders, in the DFT code (48 atoms): 275 s on 32 vCPUs (AMD EPYC)."]}